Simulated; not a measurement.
{"formula": "Sr6GaN", "space_group": "C2/m", "property": "orbital make-up of the electronic states", "method": {"name": "r²SCAN+rVV10, with Löwdin's projections of the states", "program": "our DFT code", "known_error": "In our tests on 61 crystals, our DFT code and VASP agreed within 0.05 eV on a centre and 1 point on a share nine times in ten, but another choice of orbitals often changes a share by 10 to 60% of itself, and typically moves a centre by 0.1 eV, or by 0.3 for an early metal's d and 0.7 for a metal's p."}, "notes": ["Our DFT code projects the states on free atoms' orbitals, made orthogonal by Löwdin's method, and our own script averages over energy, so counts and shares are approximate.", "The remaining notes are on the crystal's structure and ground state.", "r²SCAN+rVV10 can give a metal moments that are too large, or that the real one lacks, and can choose the wrong order."], "caution": "The crystal's structure or ground state is in some doubt; see the notes after the results.", "structure": {"cell": {"a": 7.736, "b": 11.959, "c": 6.937, "beta": 104.91}, "sites": [["Sr", "4i", 0.2364, 0, 0.6713], ["Sr", "8j", 0.1647, 0.3466, 0.7484], ["Ga", "2a", 0, 0, 0], ["N", "2d", 0, 0.5, 0.5]], "relaxed_in": "r²SCAN+rVV10", "starting_structure": "a calculated one from the Alexandria database"}, "values": {"filled_shells": null, "shares_at_the_fermi_level_percent": null}, "ground_state": {"method": "r²SCAN+rVV10", "program": "our DFT code", "energy_above_hull_meV_per_atom": 85, "magnetic_order": "ferromagnetic", "kind_of_order_is_decided_in_this_method": false}, "notes_on_the_results": {"notes": ["A run for this analysis departs from the ground state's: a moment differs by 0.57 μB. So one of the two isn't converged, or they are in different states. For that reason its figures, which follow, don't count as the crystal's values. Filled states per atom, of the shells that this analysis covers, with their centre, and in brackets their mean energies around the 10% and the 90% mark: Ga 4s, 1.8 electrons at −5.60 eV (−5.96 to −3.07); Ga 4p, 3.3 electrons at −0.89 eV (−2.09 to −0.25); N 2p, 4.9 electrons at −2.31 eV (−2.65 to −1.20). Energies are from the Fermi level, and states are counted down to −12 eV, or −17 for Ga 4s. A shell may have gaps between its marks, and a little weight in a distant band can pull either one far out.", "A run for this analysis departs from the ground state's: a moment differs by 0.57 μB. So one of the two isn't converged, or they are in different states. For that reason its figures, which follow, don't count as the crystal's values. States at the Fermi level, per eV and per atom of each element: Sr 4d 0.562, Ga 4s 0.034, Ga 4p 0.752 and N 2p 0.112. So the states there are 64% Sr 4d, 1% Ga 4s, 14% Ga 4p, 2% N 2p and 19% in other orbitals. The d shell of Sr is wide enough to take in part of its neighbours' states, so its share can be too high. All the states, of both spins, per eV and atom: 0.657 at the Fermi level. Below it they average 0.658 over 0.3 eV and 0.665 over 1.5 eV, and above it 0.702 and 0.890. Within 1.5 eV of the Fermi level, and averaged over about 0.1 eV, that density is highest (1.12) at +1.10 eV. It is lowest (0.32) at the lower end of that range.", "The remaining notes are on the crystal's structure and ground state.", "The magnetic order is undecided, since a rougher run with opposed spins, which are slight within the atomic spheres, ended near or below parallel spins and wasn't followed up."]}, "run_times": {"this_property": ["Our DFT code, r²SCAN+rVV10 single point with density of states, 4 runs (8 atoms, 1,210-point k-mesh for the density of states, spin-polarised): from 2.2 min (6×6×6 k-mesh) to 4.8 min (648 k-points) on 16 vCPUs (AMD EPYC), summing to 13 min.", "Of these, the runs added for the analysis of the shells (methods run: r²SCAN+rVV10) used 97 vCPU-minutes.", "Of these, the runs added for the analysis of the Fermi level (methods run: r²SCAN+rVV10) used 1.9 vCPU-hours.", "A calculation may also rest on runs that weren't added for it."]}}